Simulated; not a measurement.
{"formula": "Ba3Mn2NbO9", "space_group": "C2/m", "property": "Bader charges", "method": {"name": "r²SCAN+U (U = 1.7 eV on Mn), with Bader's analysis of the density", "program": "our DFT code", "known_error": "In our tests on over 100 crystals, our DFT code's and VASP's mean charges of an element differed by 0.01 e in the median, and by about 0.3 e at most, in perchlorates, where our DFT code's match a calculation with all the electrons."}, "notes": ["Sites are numbered by element in the order of the structure's list, and are given only where an element's atoms differ by 0.05 e or more.", "A Bader charge is not an oxidation state: in a salt it's usually smaller, and in an alloy it also counts how the atoms share the space.", "Our own script averages the atoms' charges, and gives any maximum of the density on a bond between two like atoms of a non-metal or metalloid to those atoms.", "The remaining notes are on the crystal's structure and ground state.", "In our tests on oxides, the gap in r²SCAN with a U missed measured ones by 0.5 eV on average, and was about as often too wide as too narrow.", "r²SCAN+U can choose the wrong magnetic order, or give one to a crystal that really has none."], "caution": "The crystal's structure or ground state is in some doubt; see the notes after the results.", "structure": {"cell": {"a": 9.976, "b": 5.574, "c": 6.956, "beta": 92.64}, "sites": [["Ba", "2a", 0, 0, 0], ["Ba", "4i", 0.3325, 0, 0.6735], ["Mn", "4i", 0.3348, 0, 0.1582], ["Nb", "2c", 0, 0, 0.5], ["O", "2b", 0, 0.5, 0], ["O", "4e", 0.25, 0.25, 0], ["O", "4i", 0.1588, 0, 0.3417], ["O", "8j", 0.0852, 0.2549, 0.6701]], "relaxed_in": "r²SCAN+U (U = 1.7 eV on Mn)", "starting_structure": "a calculated one from the Alexandria database"}, "values": {"mean_charges_e": {"Ba": 1.58, "Mn": 1.91, "Nb": 2.79, "O": -1.26}, "charges_of_unlike_sites_e": {"O1": -1.2, "O2": -1.25, "O3": -1.3, "O4": -1.26}, "mean_basin_volumes_Å3": {"Ba": 20.3, "Mn": 7.5, "Nb": 8.8, "O": 12.1}}, "ground_state": {"method": "r²SCAN+U", "program": "our DFT code", "energy_above_hull_meV_per_atom": 34, "magnetic_order": "antiferromagnetic"}, "notes_on_the_results": {"notes": ["The remaining notes are on the crystal's structure and ground state.", "The crystal's relaxation began in space group P-3m1 with 15 atoms in the primitive cell, and didn't keep that symmetry.", "Against the structure on which the magnetic orders were first compared, the lowest one's relaxation strains the crystal by up to 3.3% and shifts atoms by up to 0.09 Å."]}, "run_times": {"this_property": ["Our DFT code, r²SCAN+U single point with Bader charges (30 atoms, 144 k-points, spin-polarised): 73 s on 16 vCPUs (AMD EPYC)."]}}